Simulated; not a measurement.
{"formula": "TaMn2B4", "space_group": "Immm", "property": "surface energy and work function", "of": {"face": "(0 1 1)", "terminations": ["Mn, with B at 0.51 Å beneath it as cut", "Ta, with Mn at 0.58 Å beneath it as cut"]}, "method": {"name": "r²SCAN on a slab", "program": "dft", "known_error": "In our r²SCAN tests on four faces of Fe and Ni, work functions were 0.25 to 1.0 eV too low, and Fe's mean surface energy matched measurement; other magnets' are untested."}, "notes": ["The slab was started in the crystal's magnetic order, and no other was tried at the face.", "The surface stress is rough: in our test on one face of a metal, it went from 0.8 to 1.9 N/m with the mesh and the thickness.", "The moments are sizes, for each element's outermost atoms, however deep those lie. Each is within a sphere whose radius is about 0.4 of its atom's shortest bond, so a change in that bond at the face changes the value by that alone.", "The cut breaks 29.8 Mn–B (2.18 to 2.25 Å), 29.8 Ta–B (2.37 to 2.45 Å), 9.9 Mn–Mn (2.72 Å), 9.9 Ta–Mn (2.86 Å) and 5.0 Ta–Ta (3.16 Å) bonds per nm², for the two new faces together.", "The slab's two sides differ, so its energy and stress are their means, and any pair of numbers is in the order of the terminations.", "The slab is bare and stoichiometric. A learned potential (PET-OMat) chose its cut and starting positions, from which r²SCAN relaxed it, with its middle held. A reconstruction may have been missed, and no other thickness was tried.", "The values leave out spin–orbit coupling.", "The remaining notes are on the crystal's structure and ground state.", "r²SCAN can give a metal moments that are too large, or that the real one lacks, and can choose the wrong order."], "values": {"mean_surface_energy_J_per_m2": 3.36, "work_function_eV": [4.06, 4.13], "mean_tensile_surface_stress_averaged_over_directions_N_per_m": 1.0, "outer_atoms_move_out_from_slab_middle_A": [{"Mn": -0.16}, {"Ta": -0.11}], "moment_within_spheres_of_topmost_atoms_μB": [{"Mn": 3.25}, {"Mn": 3.39}], "their_moment_within_spheres_in_the_crystal_μB": [{"Mn": 2.35}, {"Mn": 2.35}]}, "structure": {"cell": {"a": 3.022, "b": 3.158, "c": 12.926}, "sites": [["Ta", "2a", 0, 0, 0], ["Mn", "4j", 0.5, 0, 0.1877], ["B", "4i", 0, 0, 0.4289], ["B", "4j", 0.5, 0, 0.3549]], "relaxed_in": "r²SCAN", "starting_structure": "a calculated one from the Materials Project", "slab": {"atoms": 28, "thickness_A": 12.3, "surface_cell": {"a": 3.02, "b": 6.82, "gamma": 77.2}}}, "ground_state": {"method": "r²SCAN", "program": "dft", "energy_above_hull_meV_per_atom": 0, "magnetic_order": "ferromagnetic"}, "notes_on_the_results": {"notes": ["Another cut of this face gives 3.38 J/m²."]}, "run_times": {"this_property": ["The learned potential PET-OMat, first guess at the structure, which DFT may not use (7 atoms): 9 s on 4 vCPUs (Intel Xeon).", "The learned potential PET-OMat, screening and relaxations of candidate slabs, 3 runs (at most 96 atoms): from 20 s (1 face) to 2.0 min (13 faces) on 16 vCPUs (Intel Xeon), summing to 3.1 min.", "r²SCAN relaxation in a fixed cell (35 atoms, 54 k-points, spin-polarised, cell with vacuum, 6 steps): 5 s on one H100 GPU.", "r²SCAN relaxation in a fixed cell (14 atoms, 144 k-points, spin-polarised, cell with vacuum, 5 steps): 56 s on 4 vCPUs (Intel Xeon 6975P-C).", "r²SCAN relaxation in a fixed cell, 2 runs (spin-polarised, cell with vacuum): 1.7 min (56 atoms, 36 k-points, 5 steps) and 2.3 min (28 atoms, 72 k-points, 6 steps) on 16 vCPUs (AMD EPYC).", "r²SCAN single point (35 atoms, 104 k-points, spin-polarised, cell with vacuum): 5 s on one H100 GPU.", "r²SCAN single point, 3 runs (spin-polarised): from 48 s (14 atoms, 324 k-points, cell with vacuum) to 2.6 min (7 atoms, 3,564 k-points) on 4 vCPUs, summing to 6.0 min.", "r²SCAN single point, 4 runs (spin-polarised): from 34 s (7 atoms, 3,168 k-points) to 2.9 min (56 atoms, 90 k-points, cell with vacuum) on 16 vCPUs (AMD EPYC), summing to 6.2 min.", "Together these used 4.0 vCPU-hours and 10 s of an H100.", "These runs were for 4 cuts of its faces together."]}}